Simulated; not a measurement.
{"material": "monolayer PdS₂ on Au(111)", "family": "contacts to monolayer semiconductors", "design": {"channel": "PdS2", "contact": "Au", "face": null}, "system": "monolayer PdS₂ on Au(111)", "channel": "PdS₂", "contact": "Au", "contact_structure": "fcc", "contact_face": "(111)", "method": "One unstrained sheet on a slab of the contact, relaxed in r²SCAN+rVV10 by our DFT code, with 0.1 eV of Gaussian smearing, from a structure that the learned potential PET-MAD had chosen and relaxed. The free sheet's HSE06 band edges, with spin–orbit shifts from r²SCAN in VASP, are placed by the electrostatic potential at the sheet's innermost atoms. The values are the cells' weighted mean.", "check_against_measurements": {"summary": "Against published spectra of 18 monolayers on clean conductors (such as those of Bruix et al.), hole barriers were 0.20 eV off (root mean square, and 0.64 at worst), and the change from one channel to another 0.13 eV off, while three monolayer transistors' electron barriers (Xing et al. and Liu et al.) were 0.16 to 0.63 eV under the calculated ones. The change from one contact to another is much less sure: in those spectra it was 0.23 eV off, no better than predicting no change (0.20), and in devices, mostly of thicker flakes that were calculated as one sheet, it was 0.34 eV off against 0.42, a gain that rests on one laboratory's series, with only 5 of 14 large calculated changes measured at half their size or more. One more measured contact gave no result, as its relaxation didn't settle. A later comparison, with one spectrum each of MoSSe, WSSe, PtTe₂, phosphorene, arsenene and PbI₂ (such as that of Sakano et al.), was worse: their hole barriers were 0.38 eV off (0.73 for phosphorene), and a change of channel 0.41 eV, against 0.73 for predicting none. Beyond those, only the dichalcogenides of Mo and W, PtSe₂, InSe and GaSe were compared. The other properties, the metallic compounds and most of the other contacts weren't.", "properties": {"electron barrier": {"bar": "missed, with an error of 0.23 eV in a change of contact in spectra, against 0.20 for predicting no change, though it met the bar in devices and, over all the spectra, for a change of channel", "least_change_taken_as_resolved": "0.45 eV"}, "hole barrier": {"bar": "missed, with an error of 0.23 eV in a change of contact in spectra, against 0.20 for predicting no change, though it met the bar in devices and, over all the spectra, for a change of channel", "least_change_taken_as_resolved": "0.45 eV"}}, "failed": {"a barrier's change between two contacts, against spectra": "an error in a change of 0.23 eV, against a bar of 0.40 and 0.20 for predicting no change, though it beat that against devices"}}, "limits": "This is an ideal, clean and static contact to an undoped sheet, unlike a metal that is evaporated straight onto one. The free sheet's edges are moved rigidly, which leaves out the contact's screening of the gap and the mixing of their states. Barriers read from transistors can be far lower. Only pure Fe, Co and Ni have spin, and no charge density wave is looked for, though a contact's free top layer can relax into one. The sheet can shift one thin slab's work function by up to about 0.3 eV.", "definitions": "The electron barrier is the sheet's conduction edge less the Fermi level, and the hole barrier the Fermi level less its valence edge. The spacing is between the two facing planes of atoms. The work of separation parts the two without letting either relax.", "free_sheet": {"structure": "pentagonal", "lattice_A": [5.407, 5.526], "ionisation_energy_eV": 6.224, "electron_affinity_eV": 3.987}, "values": {"electron_barrier_eV": 0.58, "hole_barrier_eV": 1.657, "work_function_of_slab_underside_eV": 5.363, "vacuum_level_change_on_adding_sheet_eV": -0.718, "rigid_work_of_separation_J_per_m2": 0.665, "spacing_between_outer_planes_A": 2.635}, "cells": [{"contact_thickness": "4 planes", "contact_strains": [0.0089, -0.0426], "area_A2": 119.52, "weight": 0.5, "values": {"electron_barrier_eV": 0.573, "hole_barrier_eV": 1.664, "work_function_of_slab_underside_eV": 5.364, "vacuum_level_change_on_adding_sheet_eV": -0.718, "rigid_work_of_separation_J_per_m2": 0.661, "spacing_between_outer_planes_A": 2.636}, "largest_force_eV_per_A": 0.016, "structure_from_learned_potential": {"cell_A": [[5.407, 5.526, 0.0], [-10.814, 11.052, 0.0], [0.0, 0.0, 25.499]], "symbols": ["S", "S", "Pd", "Pd", "S", "S", "S", "S", "Pd", "Pd", "S", "S", "S", "S", "Pd", "Pd", "S", "S", "S", "S", "Pd", "Pd", "S", "S", "Au", "Au", "Au", "Au", "Au", "Au", "Au", "Au", "Au", "Au", "Au", "Au", "Au", "Au", "Au", "Au", "Au", "Au", "Au", "Au", "Au", "Au", "Au", "Au", "Au", "Au", "Au", "Au", "Au", "Au", "Au", "Au", "Au", "Au", "Au", "Au", "Au", "Au", "Au", "Au", "Au", "Au", "Au", "Au", "Au", "Au", "Au", "Au", "Au", "Au", "Au", "Au", "Au", "Au", "Au", "Au", "Au", "Au", "Au", "Au", "Au", "Au", "Au", "Au", "Au", "Au", "Au", "Au"], "positions_A": [[-6.012, 6.607, 18.429], [-4.405, 9.38, 18.472], [-3.893, 7.243, 17.724], [-1.156, 10.012, 17.663], [-3.339, 10.601, 17.149], [-1.758, 7.851, 17.068], [-6.002, 12.154, 18.463], [-4.39, 14.937, 18.499], [-3.874, 12.777, 17.793], [-1.141, 15.53, 17.793], [-3.284, 16.13, 17.169], [-1.724, 13.37, 17.183], [-0.57, 1.146, 18.356], [1.004, 3.895, 18.294], [1.563, 1.742, 17.684], [4.297, 4.505, 17.79], [2.187, 5.127, 17.097], [3.735, 2.351, 17.185], [-0.589, 6.648, 18.311], [0.983, 9.396, 18.318], [1.543, 7.268, 17.642], [4.281, 10.036, 17.644], [2.115, 10.627, 17.082], [3.7, 7.88, 17.081], [2.497, 5.133, 14.458], [1.242, 2.533, 14.494], [-0.028, -0.067, 14.468], [0.962, 7.489, 14.479], [-0.341, 4.859, 14.479], [-1.584, 2.232, 14.48], [-0.603, 9.821, 14.498], [-1.858, 7.193, 14.471], [-3.19, 4.564, 14.469], [-2.183, 12.068, 14.456], [-3.478, 9.462, 14.49], [-4.735, 6.895, 14.486], [-3.824, 14.27, 14.488], [-5.072, 11.705, 14.477], [-6.326, 9.145, 14.498], [-6.674, 13.933, 14.503], [-7.959, 11.344, 14.433], [4.029, 4.551, 12.006], [-8.057, 13.002, 12.006], [-9.33, 10.402, 12.006], [2.438, 6.826, 12.006], [1.166, 4.226, 12.006], [-0.106, 1.625, 12.006], [0.848, 9.102, 12.006], [-0.424, 6.501, 12.006], [-1.696, 3.901, 12.006], [-0.742, 11.377, 12.006], [-2.014, 8.777, 12.006], [-3.287, 6.176, 12.006], [-7.739, 8.127, 12.006], [-3.605, 11.052, 12.006], [-4.877, 8.452, 12.006], [-5.195, 13.328, 12.006], [-6.467, 10.727, 12.006], [-5.301, 14.953, 9.528], [-6.573, 12.352, 9.528], [-7.845, 9.752, 9.528], [3.923, 6.176, 9.528], [2.65, 3.576, 9.528], [-9.436, 12.027, 9.528], [2.332, 8.452, 9.528], [1.06, 5.851, 9.528], [-0.212, 3.251, 9.528], [-4.665, 5.201, 9.528], [-0.53, 8.127, 9.528], [-1.802, 5.526, 9.528], [-6.255, 7.476, 9.528], [-2.12, 10.402, 9.528], [-3.393, 7.802, 9.528], [-3.711, 12.678, 9.528], [-4.983, 10.077, 9.528], [-3.817, 14.303, 7.0], [-5.089, 11.702, 7.0], [-6.361, 9.102, 7.0], [-5.407, 16.578, 7.0], [-6.679, 13.978, 7.0], [-7.952, 11.377, 7.0], [-1.59, 2.275, 7.0], [2.544, 5.201, 7.0], [1.272, 2.6, 7.0], [-3.181, 4.551, 7.0], [0.954, 7.476, 7.0], [-0.318, 4.876, 7.0], [-4.771, 6.826, 7.0], [-0.636, 9.752, 7.0], [-1.908, 7.151, 7.0], [-2.226, 12.027, 7.0], [-3.499, 9.427, 7.0]]}, "structure_after_dft": {"cell_A": [[5.407, 5.526, 0.0], [-10.814, 11.052, 0.0], [0.0, 0.0, 25.499]], "symbols": ["S", "S", "Pd", "Pd", "S", "S", "S", "S", "Pd", "Pd", "S", "S", "S", "S", "Pd", "Pd", "S", "S", "S", "S", "Pd", "Pd", "S", "S", "Au", "Au", "Au", "Au", "Au", "Au", "Au", "Au", "Au", "Au", "Au", "Au", "Au", "Au", "Au", "Au", "Au", "Au", "Au", "Au", "Au", "Au", "Au", "Au", "Au", "Au", "Au", "Au", "Au", "Au", "Au", "Au", "Au", "Au", "Au", "Au", "Au", "Au", "Au", "Au", "Au", "Au", "Au", "Au", "Au", "Au", "Au", "Au", "Au", "Au", "Au", "Au", "Au", "Au", "Au", "Au", "Au", "Au", "Au", "Au", "Au", "Au", "Au", "Au", "Au", "Au", "Au", "Au"], "positions_A": [[-5.988, 6.609, 18.37], [-4.388, 9.382, 18.418], [-3.876, 7.259, 17.631], [-1.126, 10.025, 17.575], [-3.322, 10.606, 17.08], [-1.721, 7.851, 17.006], [-5.977, 12.166, 18.421], [-4.379, 14.933, 18.44], [-3.859, 12.793, 17.697], [-1.11, 15.553, 17.712], [-3.262, 16.148, 17.111], [-1.694, 13.388, 17.116], [-0.548, 1.149, 18.339], [1.024, 3.898, 18.28], [1.578, 1.759, 17.618], [4.325, 4.522, 17.696], [2.193, 5.125, 17.033], [3.761, 2.357, 17.106], [-0.567, 6.647, 18.286], [1.003, 9.399, 18.287], [1.56, 7.281, 17.573], [4.309, 10.045, 17.567], [2.129, 10.624, 17.016], [3.732, 7.874, 17.016], [2.482, 5.147, 14.391], [1.222, 2.533, 14.452], [-0.048, -0.064, 14.441], [0.935, 7.483, 14.446], [-0.35, 4.853, 14.445], [-1.609, 2.232, 14.407], [-0.62, 9.813, 14.449], [-1.887, 7.17, 14.402], [-3.202, 4.55, 14.407], [-2.206, 12.051, 14.381], [-3.503, 9.443, 14.418], [-4.762, 6.882, 14.454], [-3.85, 14.258, 14.427], [-5.103, 11.703, 14.439], [-6.345, 9.145, 14.447], [-6.705, 13.942, 14.429], [-7.99, 11.339, 14.377], [4.029, 4.551, 11.981], [-8.057, 13.002, 11.981], [-9.33, 10.402, 11.981], [2.438, 6.826, 11.981], [1.166, 4.226, 11.981], [-0.106, 1.625, 11.981], [0.848, 9.102, 11.981], [-0.424, 6.501, 11.981], [-1.696, 3.901, 11.981], [-0.742, 11.377, 11.981], [-2.014, 8.777, 11.981], [-3.287, 6.176, 11.981], [-7.739, 8.127, 11.981], [-3.605, 11.052, 11.981], [-4.877, 8.452, 11.981], [-5.195, 13.328, 11.981], [-6.467, 10.727, 11.981], [-5.301, 14.953, 9.572], [-6.573, 12.352, 9.572], [-7.845, 9.752, 9.572], [3.923, 6.176, 9.572], [2.65, 3.576, 9.572], [-9.436, 12.027, 9.572], [2.332, 8.452, 9.572], [1.06, 5.851, 9.572], [-0.212, 3.251, 9.572], [-4.665, 5.201, 9.572], [-0.53, 8.127, 9.572], [-1.802, 5.526, 9.572], [-6.255, 7.476, 9.572], [-2.12, 10.402, 9.572], [-3.393, 7.802, 9.572], [-3.711, 12.678, 9.572], [-4.983, 10.077, 9.572], [-3.817, 14.303, 7.114], [-5.089, 11.702, 7.114], [-6.361, 9.102, 7.114], [-5.407, 16.578, 7.114], [-6.679, 13.978, 7.114], [-7.952, 11.377, 7.114], [-1.59, 2.275, 7.114], [2.544, 5.201, 7.114], [1.272, 2.6, 7.114], [-3.181, 4.551, 7.114], [0.954, 7.476, 7.114], [-0.318, 4.876, 7.114], [-4.771, 6.826, 7.114], [-0.636, 9.752, 7.114], [-1.908, 7.151, 7.114], [-2.226, 12.027, 7.114], [-3.499, 9.427, 7.114]]}}, {"contact_thickness": "5 planes", "contact_strains": [0.0089, -0.0426], "area_A2": 119.52, "weight": 0.5, "values": {"electron_barrier_eV": 0.586, "hole_barrier_eV": 1.651, "work_function_of_slab_underside_eV": 5.361, "vacuum_level_change_on_adding_sheet_eV": -0.717, "rigid_work_of_separation_J_per_m2": 0.668, "spacing_between_outer_planes_A": 2.634}, "largest_force_eV_per_A": 0.015, "structure_from_learned_potential": {"cell_A": [[5.407, 5.526, 0.0], [-10.814, 11.052, 0.0], [0.0, 0.0, 27.983]], "symbols": ["S", "S", "Pd", "Pd", "S", "S", "S", "S", "Pd", "Pd", "S", "S", "S", "S", "Pd", "Pd", "S", "S", "S", "S", "Pd", "Pd", "S", "S", "Au", "Au", "Au", "Au", "Au", "Au", "Au", "Au", "Au", "Au", "Au", "Au", "Au", "Au", "Au", "Au", "Au", "Au", "Au", "Au", "Au", "Au", "Au", "Au", "Au", "Au", "Au", "Au", "Au", "Au", "Au", "Au", "Au", "Au", "Au", "Au", "Au", "Au", "Au", "Au", "Au", "Au", "Au", "Au", "Au", "Au", "Au", "Au", "Au", "Au", "Au", "Au", "Au", "Au", "Au", "Au", "Au", "Au", "Au", "Au", "Au", "Au", "Au", "Au", "Au", "Au", "Au", "Au", "Au", "Au", "Au", "Au", "Au", "Au", "Au", "Au", "Au", "Au", "Au", "Au", "Au", "Au", "Au", "Au", "Au"], "positions_A": [[-1.545, 10.221, 20.948], [0.066, 13.004, 20.983], [0.584, 10.844, 20.28], [3.317, 13.596, 20.28], [1.175, 14.194, 19.652], [2.733, 11.437, 19.667], [-1.519, 15.792, 20.832], [0.053, 18.54, 20.762], [0.616, 16.386, 20.158], [3.349, 19.15, 20.269], [1.24, 19.773, 19.572], [2.789, 16.994, 19.664], [3.866, 4.714, 20.789], [5.441, 7.463, 20.796], [6.0, 5.335, 20.122], [8.737, 8.102, 20.113], [6.569, 8.692, 19.554], [8.157, 5.944, 19.555], [3.853, 10.198, 20.91], [5.461, 12.971, 20.957], [5.971, 10.835, 20.203], [8.707, 13.604, 20.143], [6.523, 14.195, 19.633], [8.106, 11.444, 19.546], [2.591, 5.242, 16.946], [1.264, 2.613, 16.939], [0.008, 0.012, 16.952], [0.966, 7.504, 16.961], [-0.291, 4.938, 16.962], [-1.561, 2.342, 16.973], [-0.626, 9.75, 16.952], [-1.88, 7.188, 16.971], [-3.147, 4.583, 16.93], [-2.217, 11.986, 16.976], [-3.508, 9.394, 16.906], [-4.78, 6.791, 16.962], [-3.858, 14.238, 16.932], [-5.112, 11.64, 16.97], [-6.384, 9.039, 16.943], [-6.697, 13.965, 16.957], [-7.94, 11.338, 16.952], [4.029, 4.551, 14.477], [-8.057, 13.002, 14.477], [-9.33, 10.402, 14.477], [2.438, 6.826, 14.477], [1.166, 4.226, 14.477], [-0.106, 1.625, 14.477], [0.848, 9.102, 14.477], [-0.424, 6.501, 14.477], [-1.696, 3.901, 14.477], [-0.742, 11.377, 14.477], [-2.014, 8.777, 14.477], [-3.287, 6.176, 14.477], [-7.739, 8.127, 14.477], [-3.605, 11.052, 14.477], [-4.877, 8.452, 14.477], [-5.195, 13.328, 14.477], [-6.467, 10.727, 14.477], [-5.301, 14.953, 12.01], [-6.573, 12.352, 12.01], [-7.845, 9.752, 12.01], [3.923, 6.176, 12.01], [2.65, 3.576, 12.01], [-9.436, 12.027, 12.01], [2.332, 8.452, 12.01], [1.06, 5.851, 12.01], [-0.212, 3.251, 12.01], [-4.665, 5.201, 12.01], [-0.53, 8.127, 12.01], [-1.802, 5.526, 12.01], [-6.255, 7.476, 12.01], [-2.12, 10.402, 12.01], [-3.393, 7.802, 12.01], [-3.711, 12.678, 12.01], [-4.983, 10.077, 12.01], [-3.817, 14.303, 9.531], [-5.089, 11.702, 9.531], [-6.361, 9.102, 9.531], [-5.407, 16.578, 9.531], [-6.679, 13.978, 9.531], [-7.952, 11.377, 9.531], [-1.59, 2.275, 9.531], [2.544, 5.201, 9.531], [1.272, 2.6, 9.531], [-3.181, 4.551, 9.531], [0.954, 7.476, 9.531], [-0.318, 4.876, 9.531], [-4.771, 6.826, 9.531], [-0.636, 9.752, 9.531], [-1.908, 7.151, 9.531], [-2.226, 12.027, 9.531], [-3.499, 9.427, 9.531], [-7.739, 8.127, 7.0], [-3.605, 11.052, 7.0], [-4.877, 8.452, 7.0], [-9.33, 10.402, 7.0], [-5.195, 13.328, 7.0], [-6.467, 10.727, 7.0], [-0.106, 1.625, 7.0], [4.029, 4.551, 7.0], [-8.057, 13.002, 7.0], [-1.696, 3.901, 7.0], [2.438, 6.826, 7.0], [1.166, 4.226, 7.0], [-3.287, 6.176, 7.0], [0.848, 9.102, 7.0], [-0.424, 6.501, 7.0], [-0.742, 11.377, 7.0], [-2.014, 8.777, 7.0]]}, "structure_after_dft": {"cell_A": [[5.407, 5.526, 0.0], [-10.814, 11.052, 0.0], [0.0, 0.0, 27.983]], "symbols": ["S", "S", "Pd", "Pd", "S", "S", "S", "S", "Pd", "Pd", "S", "S", "S", "S", "Pd", "Pd", "S", "S", "S", "S", "Pd", "Pd", "S", "S", "Au", "Au", "Au", "Au", "Au", "Au", "Au", "Au", "Au", "Au", "Au", "Au", "Au", "Au", "Au", "Au", "Au", "Au", "Au", "Au", "Au", "Au", "Au", "Au", "Au", "Au", "Au", "Au", "Au", "Au", "Au", "Au", "Au", "Au", "Au", "Au", "Au", "Au", "Au", "Au", "Au", "Au", "Au", "Au", "Au", "Au", "Au", "Au", "Au", "Au", "Au", "Au", "Au", "Au", "Au", "Au", "Au", "Au", "Au", "Au", "Au", "Au", "Au", "Au", "Au", "Au", "Au", "Au", "Au", "Au", "Au", "Au", "Au", "Au", "Au", "Au", "Au", "Au", "Au", "Au", "Au", "Au", "Au", "Au", "Au"], "positions_A": [[-1.523, 10.234, 20.872], [0.074, 13.001, 20.887], [0.597, 10.859, 20.153], [3.343, 13.62, 20.173], [1.194, 14.218, 19.571], [2.759, 11.455, 19.575], [-1.504, 15.795, 20.792], [0.068, 18.545, 20.735], [0.625, 16.406, 20.08], [3.369, 19.169, 20.152], [1.237, 19.769, 19.489], [2.804, 17.003, 19.566], [3.885, 4.713, 20.738], [5.456, 7.466, 20.74], [6.014, 5.346, 20.031], [8.759, 8.111, 20.022], [6.58, 8.687, 19.466], [8.184, 5.939, 19.475], [3.875, 10.2, 20.819], [5.475, 12.974, 20.869], [5.987, 10.85, 20.083], [8.733, 13.616, 20.029], [6.537, 14.199, 19.534], [8.14, 11.441, 19.461], [2.56, 5.206, 16.863], [1.245, 2.585, 16.87], [-0.025, -0.006, 16.898], [0.94, 7.475, 16.877], [-0.318, 4.915, 16.906], [-1.582, 2.322, 16.901], [-0.662, 9.728, 16.894], [-1.908, 7.171, 16.904], [-3.173, 4.556, 16.84], [-2.263, 11.967, 16.894], [-3.55, 9.368, 16.84], [-4.816, 6.762, 16.887], [-3.883, 14.231, 16.855], [-5.147, 11.621, 16.907], [-6.417, 9.018, 16.9], [-6.716, 13.944, 16.9], [-7.976, 11.318, 16.869], [4.029, 4.551, 14.435], [-8.057, 13.002, 14.435], [-9.33, 10.402, 14.435], [2.438, 6.826, 14.435], [1.166, 4.226, 14.435], [-0.106, 1.625, 14.435], [0.848, 9.102, 14.435], [-0.424, 6.501, 14.435], [-1.696, 3.901, 14.435], [-0.742, 11.377, 14.435], [-2.014, 8.777, 14.435], [-3.287, 6.176, 14.435], [-7.739, 8.127, 14.435], [-3.605, 11.052, 14.435], [-4.877, 8.452, 14.435], [-5.195, 13.328, 14.435], [-6.467, 10.727, 14.435], [-5.301, 14.953, 12.02], [-6.573, 12.352, 12.02], [-7.845, 9.752, 12.02], [3.923, 6.176, 12.02], [2.65, 3.576, 12.02], [-9.436, 12.027, 12.02], [2.332, 8.452, 12.02], [1.06, 5.851, 12.02], [-0.212, 3.251, 12.02], [-4.665, 5.201, 12.02], [-0.53, 8.127, 12.02], [-1.802, 5.526, 12.02], [-6.255, 7.476, 12.02], [-2.12, 10.402, 12.02], [-3.393, 7.802, 12.02], [-3.711, 12.678, 12.02], [-4.983, 10.077, 12.02], [-3.817, 14.303, 9.605], [-5.089, 11.702, 9.605], [-6.361, 9.102, 9.605], [-5.407, 16.578, 9.605], [-6.679, 13.978, 9.605], [-7.952, 11.377, 9.605], [-1.59, 2.275, 9.605], [2.544, 5.201, 9.605], [1.272, 2.6, 9.605], [-3.181, 4.551, 9.605], [0.954, 7.476, 9.605], [-0.318, 4.876, 9.605], [-4.771, 6.826, 9.605], [-0.636, 9.752, 9.605], [-1.908, 7.151, 9.605], [-2.226, 12.027, 9.605], [-3.499, 9.427, 9.605], [-7.739, 8.127, 7.141], [-3.605, 11.052, 7.141], [-4.877, 8.452, 7.141], [-9.33, 10.402, 7.141], [-5.195, 13.328, 7.141], [-6.467, 10.727, 7.141], [-0.106, 1.625, 7.141], [4.029, 4.551, 7.141], [-8.057, 13.002, 7.141], [-1.696, 3.901, 7.141], [2.438, 6.826, 7.141], [1.166, 4.226, 7.141], [-3.287, 6.176, 7.141], [0.848, 9.102, 7.141], [-0.424, 6.501, 7.141], [-0.742, 11.377, 7.141], [-2.014, 8.777, 7.141]]}}], "run_times": ["starting structure from the learned potential PET-MAD, 2 runs (92 to 109 atoms): 56 to 58 s each on 16 vCPUs (AMD EPYC).", "r²SCAN+rVV10 relaxation in our DFT code (92 atoms): 1,565 s on 16 vCPUs (Intel Xeon).", "r²SCAN+rVV10 single point in our DFT code, 2 runs (92 to 109 atoms): 180 to 207 s each on 60 vCPUs (AMD EPYC).", "r²SCAN+rVV10 single points on the whole and its two parts in our DFT code (92 atoms): 398 s on 16 vCPUs (AMD EPYC).", "r²SCAN+rVV10 relaxation in our DFT code (109 atoms): 476 s on 60 vCPUs (AMD EPYC).", "r²SCAN+rVV10 single points on the whole and its two parts in our DFT code (109 atoms): 164 s on 60 vCPUs (AMD EPYC)."]}